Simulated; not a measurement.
{"formula": "HfTi4In", "space_group": "Cmmm", "property": "orbital make-up of the electronic states", "method": {"name": "r²SCAN, with Löwdin's projections of the states", "program": "our DFT code", "known_error": "In our tests on 61 crystals, our DFT code and VASP agreed within 0.05 eV on a centre and 1 point on a share nine times in ten, but another choice of orbitals often changes a share by 10 to 60% of itself, and typically moves a centre by 0.1 eV, or by 0.3 for an early metal's d and 0.7 for a metal's p."}, "notes": ["Our DFT code projects the states on free atoms' orbitals, made orthogonal by Löwdin's method, and our own script averages over energy, so counts and shares are approximate.", "A shell's centre is the mean energy of the middle 80% of its filled states, over all its element's atoms, and its marks are the means around their 10% and 90% points. Its count includes its share of the bonds, so a formally empty shell has one too.", "Energies are from the Fermi level, and states are counted down to −17 eV. A shell may have gaps between its marks, so its centre is a mean and needn't be a level. Weight in a distant band can pull a mark far out, and the centre too.", "Densities of states are of both spins, and are converged to about 5%, except beside narrow peaks and in dips. Those at the Fermi level are averaged over about 0.1 eV, so beside a steep edge they take in its tail.", "The rest of the states lies in shells that aren't named, such as most elements' outer s, or in no orbital, as between the atoms. Most metals' empty p shells aren't projected on, so their neighbours' counts and shares take in part of that weight.", "These states are calculated without spin–orbit coupling, which would split Hf 5d and In 5p.", "The remaining notes are on the crystal's structure and ground state.", "r²SCAN can give a metal moments that are too large, or that the real one lacks, and can choose the wrong order."], "values": {"filled_shells": {"Hf 5d": {"electrons_per_atom": 3.2, "centre_eV": -1.58, "lower_mark_eV": -4.3, "upper_mark_eV": -0.2}, "Ti 3d": {"electrons_per_atom": 2.9, "centre_eV": -1.23, "lower_mark_eV": -2.7, "upper_mark_eV": -0.3}, "In 5s": {"electrons_per_atom": 1.1, "centre_eV": -6.39, "lower_mark_eV": -7.7, "upper_mark_eV": -3.6}, "In 5p": {"electrons_per_atom": 2.7, "centre_eV": -2.58, "lower_mark_eV": -4.6, "upper_mark_eV": -0.9}}, "states_at_the_fermi_level_per_eV_per_atom": 0.91, "mean_states_per_eV_per_atom_in_ranges_from_the_fermi_level": {"−1.5 to 0 eV": 1.24, "−0.3 to 0 eV": 0.97, "0 to 0.3 eV": 0.99, "0 to 1.5 eV": 1.29}, "shares_at_the_fermi_level_percent": {"Ti 3d": 69, "Hf 5d": 21, "In 5p": 2, "the rest": 7}, "states_at_the_fermi_level_per_eV_per_atom_of_its_element": {"Hf 5d": 1.17, "Ti 3d": 0.95, "In 5s": 0.006, "In 5p": 0.13}}, "structure": {"cell": {"a": 4.371, "b": 12.205, "c": 4.227}, "sites": [["Hf", "2a", 0, 0, 0], ["Ti", "4i", 0, 0.3232, 0], ["Ti", "4j", 0, 0.171, 0.5], ["In", "2c", 0.5, 0, 0.5]], "relaxed_in": "r²SCAN", "starting_structure": "a calculated one from the Alexandria database"}, "ground_state": {"method": "r²SCAN", "program": "our DFT code", "energy_above_hull_meV_per_atom": 45, "magnetic_order": "antiferromagnetic"}, "notes_on_the_results": {"notes": ["Within 1.5 eV of the Fermi level the density of states, per eV and atom and averaged over about 0.1 eV, is highest (1.80) at −1.05 eV. It stays above half of that from −1.73 to −0.58 eV, which reaches beyond those 1.5 eV. Within 1.5 eV of the Fermi level it is lowest (0.81) at −0.50 eV.", "The remaining notes are on the crystal's structure and ground state.", "The crystal's relaxation began in space group C2/m with 6 atoms in the primitive cell, and ended within 0.03 Å of the higher symmetry of space group Cmmm."]}, "run_times": {"this_property": ["Our DFT code, r²SCAN single point with density of states (6 atoms, 9×9×9 k-mesh, 16×16×16 k-mesh for the density of states, spin-polarised): 1.9 min on 16 vCPUs (AMD EPYC)."]}}